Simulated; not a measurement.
{"formula": "K3CoBr5", "space_group": "I4/mcm", "property": "relaxed structure and formation energy", "method": {"name": "r²SCAN+U+rVV10 (U = 2.3 eV on Co)", "program": "dft", "known_error": "On oxides and halides with a U in our tests, it missed measured formation enthalpies by 0.03 eV per atom and volumes by 2% on average. Its competing phases and elements may have used any of our builds. Put on one zero, their energies agreed within 0.13 meV per atom in nine of ten, but about one magnetic run in fifty ended in another state."}, "notes": ["A learned potential took the relaxation's first steps, and DFT finished it. No distortion of lower symmetry was looked for, except any that an order of spins or orbitals brings, so the crystal may be unstable against one.", "The hull is built from a list of measured and predicted phases of these elements, in the same method. Most of those were relaxed by a learned potential and then loosely by DFT, which in a few left the potential's cell as it was.", "The energies of the metals with a U, and of O₂, F₂ and Cl₂, each have a shift that is fitted to measured formation enthalpies.", "A label such as K1 counts that element's sites, in the structure's order.", "The formation energy is relative to bcc K, Co's fitted energy and solid Br₂.", "Our list of phases has no other structure of this formula, so none was compared.", "In our tests on five chlorides and bromides, the gap in r²SCAN with a U was up to 1.5 eV too narrow.", "r²SCAN+U+rVV10 can choose the wrong magnetic order, or give one to a crystal that really has none."], "caution": "Some of these results are doubtful; see the notes after them.", "structure": {"cell": {"a": 8.715, "c": 14.709}, "sites": [["K", "4a", 0, 0, 0.25], ["K", "8h", 0.1559, 0.6559, 0], ["Co", "4b", 0, 0.5, 0.25], ["Br", "4c", 0, 0, 0], ["Br", "16l", 0.1524, 0.6524, 0.3516]], "relaxed_in": "r²SCAN+U+rVV10 (U = 2.3 eV on Co)", "before_relaxation": {"source": "a calculated one from the Alexandria database", "space_group": "I4/mcm", "cell": {"a": 9.123, "c": 14.665}, "sites": [["K", "4a", 0, 0, 0.25], ["K", "8h", 0.161, 0.661, 0], ["Co", "4b", 0, 0.5, 0.25], ["Br", "4c", 0, 0, 0], ["Br", "16l", 0.1457, 0.6457, 0.3504]]}}, "values": {"formation_energy_eV_per_atom": -1.547, "energy_above_hull_meV_per_atom": 5, "band_gap_eV": 2.88, "gap_is_direct": true, "least_direct_gap_eV": 2.88, "density_g_per_cm3": 3.42, "volume_Å3_per_atom": 31.03, "magnetic_order": "antiferromagnetic", "kind_of_order_is_decided_in_this_method": false, "net_moment_μB_per_formula_unit": 0.0, "dimensions_of_bonding": 3, "is_polar": false, "nearest_neighbours_Å": {"Co–Br": 2.4, "K–Br": 3.22}, "neighbours": {"K1": "10 Br (8 at 3.63 and 2 at 3.68 Å)", "K2": "8 Br (2 at 3.22, 2 at 3.29 and 4 at 3.46 Å)", "Co": "4 Br at 2.40 Å [CoBr₄ tetrahedron, angles 103 to 113°]", "Br1": "6 K (4 at 3.29 and 2 at 3.68 Å)", "Br2": "1 Co at 2.40 Å and 5 K (1 at 3.22, 2 at 3.46 and 2 at 3.63 Å)"}, "shortest_distances_of_other_pairs_Å": {"K–K": 3.84}, "lowest_mixture_of_other_formulas": [{"formula": "K2CoBr4", "space_group": "P2_1/m", "share_of_atoms": 0.778, "formation_energy_eV_per_atom": -1.43, "structure_is_by_analogy": true}, {"formula": "KBr", "space_group": "Fm-3m", "share_of_atoms": 0.222, "formation_energy_eV_per_atom": -1.979, "structure_is_from": "the Materials Project"}], "energy_above_that_mixture_meV_per_atom": 5}, "notes_on_the_results": {"notes": ["The lowest orders that were compared lie within 1 meV per magnetic atom of each other, so in this method the crystal would order only below about 10 K, if at all, unless other pairs of spins couple more strongly.", "The magnetic order is undecided, since the lowest states are too close to rank with confidence.", "The gap depends on the order: in r²SCAN+U+rVV10 and on the same k-points, another state, with a net moment of 3.0 μB per formula unit, has a gap that is 0.10 eV narrower.", "Occupations of the d shells' natural orbitals, out of 1 for each spin, with U = 2.3 eV on Co: Co, majority 1.00 × 5 and minority 1.00, 0.99, 0.13 × 2, 0.10.", "The electrons with a U may settle in several states, and this is the lowest that a search found in this cell.", "The band gap is direct, at the zone-boundary point k = (0, 0, 1). Here k is in the reciprocal axes of the conventional cell."]}, "run_times": {"relaxation_and_ground_state": ["The learned potential PET-OMat, first guess at the structure, which DFT may not use (18 atoms): 6 s on 4 vCPUs (AMD EPYC).", "r²SCAN+U+rVV10 single point, 8 runs (18 atoms, spin-polarised): from 15 s (16 k-points) to 36 s (32 k-points, light settings) on 4 vCPUs (Intel Xeon), summing to 2.9 min.", "r²SCAN+U+rVV10 single point, 7 runs (spin-polarised): from 6 s (36 atoms, 8 k-points, light settings) to 31 s (36 atoms, 16 k-points, light settings) on 16 vCPUs, summing to 1.8 min.", "r²SCAN+U+rVV10 search for the lowest filling of the orbitals, 2 runs (18 atoms, 9 k-points, spin-polarised, light settings): 30 s to 2.0 min each on 4 vCPUs (Intel Xeon).", "r²SCAN+U+rVV10 relaxation (18 atoms, 16 k-points, spin-polarised, 5 steps): 14 s on 16 vCPUs (Intel Xeon).", "r²SCAN+U+rVV10 single point (18 atoms, 16 k-points, light settings): 20 s on 4 vCPUs (Intel Xeon).", "r²SCAN+U+rVV10 single point with band energies, 2 runs (18 atoms, 75 k-points, spin-polarised): 12 s (bands at 11 k-points) and 18 s (bands at 38 k-points) on 16 vCPUs (AMD EPYC).", "Together these used 63 vCPU-minutes."]}}